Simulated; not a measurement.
{"formula": "LaCo2C2", "space_group": "I4/mmm", "property": "relaxed structure and formation energy", "method": {"name": "r²SCAN", "program": "dft", "known_error": "On alloys and other crystals with few anions or none in our tests, it missed measured formation enthalpies by 0.05 eV per atom and volumes by 1.5% on average. Its competing phases and elements may have used any of our builds. Put on one zero, their energies agreed within 0.13 meV per atom in nine of ten, but about one magnetic run in fifty ended in another state."}, "notes": ["A learned potential took the relaxation's first steps, and DFT finished it. No distortion of lower symmetry was looked for, except any that an order of spins or orbitals brings, so the crystal may be unstable against one.", "The hull is built from a list of measured and predicted phases of these elements, in the same method. Most of those were relaxed by a learned potential and then loosely by DFT, which in a few left the potential's cell as it was.", "In our tests the cohesive energies of 22 transition metals missed by 0.4 eV per atom on average, and a compound carries its elements' errors in proportion.", "The states at the Fermi level are averaged over about 0.1 eV.", "Our list of phases has no other structure of this formula, so none was compared.", "r²SCAN puts the magnetic metals Cr, Fe and Co too low in energy beside many of their compounds, so one that has been made can seem unstable, most of all where that element is among its competing phases. In our tests, the formation energies of CoSb, Co₂P, Zr₂Co, HfCo₂, FeGe, FeSi and Cr₃Si lay about 0.1 to 0.2 eV per atom above measured ones, but those of Pt's alloys with Cr or Fe (CrPt₃, FePt, FePt₃ and Fe₃Pt) lay about as far below."], "values": {"formation_energy_eV_per_atom": -0.135, "energy_above_hull_meV_per_atom": 111, "cohesive_energy_eV_per_atom": 5.86, "band_gap_eV": 0.0, "states_at_fermi_level_per_eV_per_atom": 0.42, "unenhanced_sommerfeld_coefficient_mJ_per_K2_per_mol_of_atoms": 0.99, "density_g_per_cm3": 7.71, "volume_Å3_per_atom": 12.1, "magnetic_order": "none", "dimensions_of_bonding": 3, "is_polar": false, "nearest_neighbours_Å": {"Co–C": 1.94, "La–C": 2.93}, "neighbours": {"La": "8 C at 2.93 Å, 8 Co at 3.17 Å and 4 La at 3.35 Å [LaC₈ cube; 2 more C at 3.67 Å]", "Co": "4 C at 1.94 Å, 4 Co at 2.37 Å and 4 La at 3.17 Å [CoC₄ tetrahedron, angles 105 to 120°]", "C": "4 Co at 1.94 Å and 4 La at 2.93 Å"}, "lowest_mixture_of_other_formulas": [{"formula": "LaCoC2", "space_group": "Cc", "share_of_atoms": 0.8, "formation_energy_eV_per_atom": -0.307, "structure_is_from": "the Materials Project"}, {"formula": "Co", "share_of_atoms": 0.2}], "energy_above_that_mixture_meV_per_atom": 111}, "structure": {"cell": {"a": 3.35, "c": 10.776}, "sites": [["La", "2a", 0, 0, 0], ["Co", "4d", 0, 0.5, 0.25], ["C", "4e", 0, 0, 0.3404]], "relaxed_in": "r²SCAN", "before_relaxation": {"source": "a calculated one from the Alexandria database", "space_group": "I4/mmm", "cell": {"a": 3.378, "c": 10.739}, "sites": [["La", "2a", 0, 0, 0], ["Co", "4d", 0, 0.5, 0.25], ["C", "4e", 0, 0, 0.3417]]}}, "notes_on_the_results": {"notes": ["Through its 8 C, La shares faces with 4 La, edges with 4 La and 8 Co, and corners with 16 Co. Through its 4 C, Co shares edges with 4 La and 4 Co, and corners with 8 La and 4 Co (Co–C–Co 120°).", "The formation energy is relative to double hcp La, ferromagnetic fcc Co (lower in r²SCAN than its usual form) and graphite.", "No lower state came from starting with parallel or opposed spins."]}, "run_times": {"relaxation_and_ground_state": ["The learned potential PET-OMat, first guess at the structure, which DFT may not use (5 atoms): 8 s on 4 vCPUs (Intel Xeon).", "r²SCAN single point, 11 runs: from 6 s (5 atoms, 512 k-points, light settings) to 13 s (10 atoms, 256 k-points, spin-polarised, light settings) on 4 vCPUs (AMD EPYC), summing to 1.8 min.", "r²SCAN relaxation (5 atoms, 800 k-points, 6 steps): 13 s on 4 vCPUs (AMD EPYC).", "r²SCAN single point with band energies (5 atoms, 800 k-points, bands at 278 k-points): 12 s on 4 vCPUs (AMD EPYC).", "Together these used 9.4 vCPU-minutes."]}}